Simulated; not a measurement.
{"material": "amorphous SiO₂/largely crystalline HfO₂ with an oxide layer of Te, at 10.9×10¹⁴ cations/cm²", "family": "thinner and thicker dipole layers between amorphous silica and largely crystalline hafnia", "design": {"dopant": "Te", "codopant": null, "share": 50, "cations": 12}, "added_cations_1e14_per_cm2": {"Te": 10.88}, "method": "Learned potentials made this structure. NEP89 quenched the two films, and PET-MAD relaxed them, and then, with every mass set to 25 u, melted the middle of the stack at 5000 K, held it at 3200 K for 4.5 ps, cooled it to 1400 K in 9 ps and then to 100 K, and relaxed it. r²SCAN at 500 eV (PAW, Γ point, dipole correction) then relaxed it for up to 12 steps, towards 0.12 eV/Å. Atoms tagged 0 stayed where the potentials put them, and those tagged 2 moved as one body. The undoped stacks' and crystalline oxides' values were calculated beforehand in the DFT code, with the same PAW files. A threshold shift is the vacuum step of a blank, which is the same stack with a layer of HfO₂, less this stack's. The blank's layer has as many cations as this one. What HSE06 adds to the blank is taken from a blank with eight. No cell was tested for whether bonds still join the silica to the hafnia.", "check_against_measurements": "At this dose the method failed its check. With La, Al and Y, mean shifts from the blank were 0.37 V off, where predicting no shift gives 0.29, though the three came out in the measured order. From the stack with no layer, which wasn't the check's zero, they were 0.20 V off. The measured values were interpolated or scaled from other doses, and the other elements and quantities are unchecked at this one. No measured shift was compared for Te.", "limits": "There is no silicon channel, gate metal or fixed charge, and the layer was put at the interface by hand. The potentials have no explicit long-range electrostatics. PET-MAD's energies favour large dipoles more than r²SCAN's do, so it probably exaggerates differences between layers. The slab's free faces can set its gap. The melt's height is fixed by an assumed volume for each oxide, which the added thickness mostly repeats.", "note": "This is one small glass. Its step scatters from glass to glass by 0.6 to 1.2 V, depending on the layer, so only the mean of many is a prediction. A state's shares are as the DFT code divides it among the atoms, and another division would give other shares.", "zero_of_the_shifts": "The blank only adds HfO₂ to HfO₂, which should shift nothing, yet its vacuum step lies 0.41 ± 0.05 V from that of the stack with no layer, for an unknown cause. So the zero of these shifts is unsure by about that much, and those from the blank were mostly more negative than the measured ones.", "threshold_shift_of_all_cells_V": {"mean": -0.941, "standard_error": 0.08, "cells": 128, "mean_from_the_stack_with_no_layer": -0.531}, "r2SCAN": {"vacuum_step_hafnia_less_silica_eV": -0.317, "slab_gap_eV": 2.726, "highest_filled_state_shares": {"O": 0.93, "Si": 0.0, "Hf": 0.05, "Te": 0.02}, "lowest_empty_state_shares": {"O": 0.45, "Si": 0.03, "Hf": 0.01, "Te": 0.52}, "threshold_shift_V": -0.78, "largest_force_left_eV_per_angstrom": 0.067, "dopants": {"Te": {"effective_coordination_number": 3.51, "oxygen_bond_angstrom": 1.947, "share_of_its_oxygens_on_Si": 0.21, "share_of_its_oxygens_on_Hf": 0.5}}, "Si_O_Si_bridges": 44, "oxygens_on_one_Si": 8, "O_O_bonds": 0}, "structure_from_the_learned_potentials": {"cell_angstrom": [10.5, 10.5, 32.0], "elements": "O O Si O Si Si Si O O O O Si O O O O O O O Si O Si O Si O Si Si O O Si O Si O O O O O Si O O Si O Si Si O O Si O O O O Si Si O O O Si O Si O O O O O O O O Si O Si Si O O O O O Hf O O Hf Hf Hf O O Hf O O O O O Hf O O Hf Hf Hf Hf O O O O O Hf O Hf O O O Hf O O O O O O O Hf Hf Hf Hf Hf O Hf Hf O O O O O O Hf O O Hf O O O Hf O O Hf O O O O O O O Te O O O Te Te O O Te Te O Te O O O Te O O O Te Te O O Te O O O O O O Te Te", "tags": "101011100100100101101010100100100100001110111010000001001110011101100010112121111111211222211212121111211221211222221111112121111111211112211111111111111111111111111111111111111111", "positions_angstrom": [[3.5, 1.388, 9.942], [4.858, 1.587, 7.554], [5.15, 7.095, 9.373], [4.294, 5.002, 6.632], [10.471, 2.73, 11.625], [2.766, 1.33, 11.396], [0.401, 4.08, 15.862], [9.667, 4.363, 6.037], [8.791, 8.791, 8.18], [1.545, 2.46, 11.481], [9.619, 6.216, 7.7], [8.195, 3.984, 6.658], [4.485, 6.645, 10.806], [8.882, 0.385, 5.086], [7.023, 5.058, 6.302], [9.857, 3.477, 10.32], [2.601, 3.229, 5.821], [0.101, 8.713, 12.1], [3.835, 1.377, 12.565], [2.325, 1.642, 5.922], [10.078, 5.195, 14.957], [7.65, 1.052, 5.931], [1.504, 9.8, 13.981], [9.894, 7.629, 8.437], [6.208, 8.279, 9.798], [5.708, 5.776, 6.889], [1.197, 8.036, 6.161], [9.966, 6.246, 12.467], [0.794, 8.129, 7.758], [0.125, 5.529, 6.606], [6.591, 0.95, 14.323], [8.999, 10.402, 8.186], [2.305, 1.253, 7.525], [1.86, 3.846, 15.142], [0.942, 1.291, 5.179], [7.701, 0.554, 7.483], [5.988, 5.991, 8.477], [3.509, 1.893, 8.432], [7.574, 2.145, 10.24], [8.044, 7.853, 11.712], [4.242, 7.54, 12.186], [0.524, 9.231, 5.308], [6.77, 8.77, 11.26], [1.58, 9.286, 12.445], [10.249, 3.693, 12.906], [8.339, 3.732, 8.254], [9.544, 5.042, 13.445], [3.242, 3.494, 8.441], [4.696, 9.592, 6.998], [5.389, 7.23, 6.228], [7.774, 2.646, 5.879], [4.857, 0.524, 6.296], [4.173, 8.086, 6.905], [7.489, 4.66, 10.713], [3.883, 7.493, 8.399], [3.593, 0.827, 5.313], [8.306, 3.528, 9.832], [3.987, 3.997, 13.357], [9.641, 7.549, 11.56], [1.544, 5.079, 7.266], [6.196, 0.616, 5.398], [9.492, 1.436, 11.942], [8.025, 3.376, 17.871], [10.001, 7.299, 10.012], [0.556, 6.672, 5.54], [9.302, 0.297, 9.7], [5.497, 8.579, 12.257], [10.387, 0.167, 5.666], [2.803, 8.039, 6.045], [2.924, 4.26, 7.036], [8.372, 0.889, 10.877], [10.269, 0.291, 7.276], [5.052, 2.703, 23.439], [8.585, 1.069, 24.094], [6.128, 4.51, 25.091], [4.772, 4.79, 21.985], [1.853, 6.256, 26.068], [4.983, 6.214, 23.965], [1.255, 2.674, 20.009], [1.546, 2.642, 22.091], [5.772, 6.322, 21.099], [1.491, 6.467, 22.261], [9.68, 4.554, 19.798], [8.522, 8.078, 24.034], [9.538, 1.008, 25.845], [7.441, 2.71, 22.415], [3.545, 5.651, 15.813], [6.126, 1.01, 25.098], [8.324, 2.757, 26.192], [3.183, 8.008, 26.029], [7.016, 6.262, 24.472], [5.52, 7.986, 22.115], [2.076, 4.534, 22.563], [1.854, 9.754, 26.071], [4.118, 7.965, 24.147], [7.017, 2.759, 24.473], [3.032, 7.899, 19.348], [8.322, 6.252, 26.188], [7.517, 6.271, 22.488], [10.06, 3.057, 22.165], [7.469, 7.485, 20.235], [9.994, 7.778, 19.948], [9.54, 4.508, 25.833], [0.361, 8.23, 22.679], [5.671, 3.054, 21.206], [3.179, 1.006, 26.019], [0.102, 2.75, 25.129], [4.074, 7.884, 17.285], [7.017, 9.76, 24.476], [8.53, 4.479, 24.044], [2.533, 6.34, 24.171], [8.322, 9.754, 26.198], [0.101, 6.255, 25.132], [0.1, 9.754, 25.141], [6.126, 8.01, 25.099], [0.814, 4.503, 26.905], [3.926, 4.52, 23.935], [4.084, 1.032, 24.229], [5.244, 9.971, 21.568], [8.652, 4.504, 21.874], [6.179, 3.578, 17.364], [6.997, 4.538, 20.643], [9.539, 8.008, 25.841], [8.933, 7.875, 21.982], [3.181, 4.51, 26.017], [9.966, 6.064, 21.953], [0.981, 0.254, 16.361], [2.6, 9.76, 24.247], [3.148, 1.817, 18.11], [5.891, 3.62, 15.337], [0.205, 6.212, 18.746], [5.048, 9.808, 23.722], [0.813, 1.008, 26.914], [8.952, 1.146, 22.065], [2.951, 7.956, 22.281], [6.882, 9.316, 16.144], [5.739, 1.582, 17.003], [1.852, 2.755, 26.066], [0.812, 8.002, 26.913], [3.494, 2.765, 20.965], [1.761, 9.696, 22.36], [4.378, 9.303, 19.934], [0.548, 0.823, 22.428], [2.568, 2.564, 24.09], [9.386, 9.855, 21.054], [1.896, 10.455, 11.397], [3.445, 0.493, 22.218], [5.871, 5.617, 17.316], [9.665, 2.902, 18.82], [3.797, 10.478, 16.044], [10.177, 2.607, 15.827], [5.083, 3.418, 19.09], [7.551, 0.503, 15.917], [4.427, 0.356, 17.91], [6.219, 2.858, 12.674], [4.344, 6.586, 13.48], [7.542, 7.864, 18.342], [6.426, 4.693, 12.334], [0.517, 4.673, 17.361], [10.372, 9.573, 19.425], [8.793, 1.852, 20.112], [9.224, 0.068, 14.743], [7.285, 10.298, 11.331], [0.348, 1.019, 14.714], [1.615, 9.274, 20.383], [7.916, 4.936, 13.501], [2.755, 8.17, 12.224], [2.278, 9.233, 16.311], [5.005, 2.234, 14.205], [5.874, 1.139, 20.7], [8.916, 6.7, 17.809], [3.006, 3.38, 19.25], [1.382, 7.605, 17.923], [8.528, 9.48, 18.425], [7.367, 10.035, 22.447], [2.62, 9.759, 18.111], [1.74, 6.347, 20.211], [4.464, 6.567, 19.675], [2.806, 5.238, 14.061], [5.083, 6.813, 16.118]]}, "structure_after_r2SCAN": {"cell_angstrom": [10.5, 10.5, 32.0], "elements": "O O Si O Si Si Si O O O O Si O O O O O O O Si O Si O Si O Si Si O O Si O Si O O O O O Si O O Si O Si Si O O Si O O O O Si Si O O O Si O Si O O O O O O O O Si O Si Si O O O O O Hf O O Hf Hf Hf O O Hf O O O O O Hf O O Hf Hf Hf Hf O O O O O Hf O Hf O O O Hf O O O O O O O Hf Hf Hf Hf Hf O Hf Hf O O O O O O Hf O O Hf O O O Hf O O Hf O O O O O O O Te O O O Te Te O O Te Te O Te O O O Te O O O Te Te O O Te O O O O O O Te Te", "tags": "101011100100100101101010100100100100001110111010000001001110011101100010112121111111211222211212121111211221211222221111112121111111211112211111111111111111111111111111111111111111", "positions_angstrom": [[3.578, 1.343, 9.918], [4.858, 1.587, 7.554], [5.161, 7.098, 9.371], [4.294, 5.002, 6.632], [10.545, 2.729, 11.556], [2.803, 1.278, 11.352], [0.52, 3.963, 15.833], [9.667, 4.363, 6.037], [8.791, 8.791, 8.18], [1.592, 2.407, 11.321], [9.619, 6.216, 7.7], [8.195, 3.984, 6.658], [4.539, 6.603, 10.8], [8.882, 0.385, 5.086], [7.023, 5.058, 6.302], [9.858, 3.507, 10.303], [2.601, 3.229, 5.821], [0.075, 8.711, 11.997], [3.818, 1.34, 12.561], [2.325, 1.642, 5.922], [10.215, 5.101, 14.934], [7.65, 1.052, 5.931], [1.504, 9.682, 13.893], [9.894, 7.629, 8.437], [6.198, 8.306, 9.778], [5.708, 5.776, 6.889], [1.197, 8.036, 6.161], [9.945, 6.252, 12.488], [0.794, 8.129, 7.758], [0.125, 5.529, 6.606], [6.644, 0.92, 14.196], [8.999, 10.402, 8.186], [2.305, 1.253, 7.525], [1.988, 3.754, 15.131], [0.942, 1.291, 5.179], [7.701, 0.554, 7.483], [5.988, 5.991, 8.477], [3.509, 1.893, 8.432], [7.6, 2.135, 10.239], [8.009, 7.816, 11.69], [4.239, 7.518, 12.157], [0.524, 9.231, 5.308], [6.759, 8.776, 11.252], [1.576, 9.222, 12.349], [10.49, 3.715, 12.833], [8.339, 3.732, 8.254], [9.673, 4.974, 13.424], [3.242, 3.494, 8.441], [4.696, 9.592, 6.998], [5.389, 7.23, 6.228], [7.774, 2.646, 5.879], [4.857, 0.524, 6.296], [4.173, 8.086, 6.905], [7.46, 4.649, 10.72], [3.883, 7.493, 8.399], [3.593, 0.827, 5.313], [8.299, 3.535, 9.839], [4.022, 3.981, 13.293], [9.608, 7.521, 11.543], [1.544, 5.079, 7.266], [6.196, 0.616, 5.398], [9.538, 1.466, 11.922], [8.031, 3.231, 17.765], [9.964, 7.243, 9.997], [0.556, 6.672, 5.54], [9.317, 0.3, 9.693], [5.467, 8.595, 12.225], [10.387, 0.167, 5.666], [2.803, 8.039, 6.045], [2.924, 4.26, 7.036], [8.404, 0.89, 10.887], [10.269, 0.291, 7.276], [5.064, 2.627, 23.361], [8.591, 1.003, 24.015], [6.139, 4.436, 25.011], [4.779, 4.722, 21.908], [1.864, 6.182, 25.988], [5.008, 6.145, 23.882], [1.248, 2.65, 19.94], [1.548, 2.577, 22.039], [5.789, 6.244, 21.032], [1.497, 6.386, 22.194], [9.668, 4.487, 19.678], [8.53, 7.992, 23.953], [9.549, 0.934, 25.766], [7.451, 2.646, 22.336], [3.642, 5.587, 15.772], [6.138, 0.936, 25.018], [8.335, 2.683, 26.112], [3.194, 7.934, 25.949], [7.027, 6.188, 24.393], [5.552, 7.913, 22.04], [2.061, 4.461, 22.482], [1.864, 9.68, 25.992], [4.135, 7.892, 24.074], [7.028, 2.685, 24.393], [3.085, 7.841, 19.338], [8.333, 6.178, 26.108], [7.533, 6.19, 22.401], [10.068, 2.991, 22.092], [7.503, 7.402, 20.133], [10.038, 7.739, 19.827], [9.551, 4.434, 25.753], [0.364, 8.16, 22.608], [5.67, 2.973, 21.124], [3.19, 0.932, 25.939], [0.113, 2.676, 25.05], [4.149, 7.814, 17.195], [7.028, 9.686, 24.396], [8.539, 4.413, 23.963], [2.558, 6.274, 24.09], [8.333, 9.68, 26.119], [0.112, 6.181, 25.052], [0.112, 9.68, 25.061], [6.137, 7.936, 25.02], [0.824, 4.429, 26.826], [3.969, 4.451, 23.877], [4.098, 0.956, 24.158], [5.26, 9.902, 21.494], [8.66, 4.433, 21.786], [6.199, 3.518, 17.277], [6.997, 4.455, 20.548], [9.55, 7.934, 25.762], [8.951, 7.801, 21.913], [3.192, 4.436, 25.938], [9.98, 5.993, 21.84], [0.91, -0.027, 16.316], [2.625, 9.669, 24.174], [3.038, 1.79, 17.998], [5.973, 3.635, 15.201], [0.246, 6.134, 18.678], [5.065, 9.734, 23.647], [0.824, 0.934, 26.835], [8.958, 1.074, 21.99], [2.954, 7.877, 22.159], [7.011, 9.156, 15.821], [5.603, 1.599, 16.801], [1.863, 2.681, 25.986], [0.823, 7.928, 26.833], [3.493, 2.684, 20.875], [1.769, 9.626, 22.308], [4.429, 9.22, 19.864], [0.547, 0.746, 22.351], [2.579, 2.489, 24.009], [9.388, 9.786, 20.967], [1.929, 10.406, 11.33], [3.451, 0.404, 22.141], [5.931, 5.553, 17.256], [9.687, 2.82, 18.74], [3.732, 10.402, 15.98], [10.309, 2.489, 15.797], [5.071, 3.308, 18.978], [7.628, 0.357, 15.727], [4.368, 0.399, 17.764], [6.209, 2.814, 12.583], [4.33, 6.6, 13.472], [7.604, 7.782, 18.263], [6.509, 4.646, 12.41], [0.61, 4.575, 17.325], [10.391, 9.54, 19.369], [8.831, 1.788, 20.036], [9.271, 0.048, 14.577], [7.329, 10.285, 11.341], [0.474, 0.868, 14.693], [1.616, 9.239, 20.316], [8.074, 4.671, 13.473], [2.728, 8.088, 12.105], [2.307, 9.005, 16.32], [5.064, 2.211, 14.151], [5.913, 1.069, 20.654], [8.981, 6.646, 17.705], [2.988, 3.332, 19.184], [1.454, 7.514, 17.798], [8.563, 9.397, 18.31], [7.39, 9.957, 22.378], [2.65, 9.644, 18.062], [1.748, 6.28, 20.133], [4.486, 6.485, 19.596], [2.848, 5.179, 14.055], [5.168, 6.742, 16.048]]}, "run_times": ["melt and quench of 2 cells with the learned potential PET-MAD, 64 runs (180 atoms): 2,871 to 10,060 s each on 4 vCPUs (AMD EPYC, Intel Xeon).", "r²SCAN relaxation, 128 runs (180 atoms): 181 to 1,734 s each on 16 vCPUs (AMD EPYC, Intel Xeon).", "HSE06 single point, 4 runs (180 atoms): 1,315 to 2,470 s each on 16 vCPUs (Intel Xeon)."]}